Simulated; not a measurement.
{"formula": "Ba2Yb(BO3)2Cl", "space_group": "P2_1/m", "property": "lattice thermal conductivity", "of": {"temperature_K": 300}, "method": {"name": "the phonons' Boltzmann equation with three-phonon, four-phonon and isotope scattering but none by spins, and wave-like tunnelling between branches, on forces from r²SCAN", "program": "The DFT code, phono3py 4.13 and FourPhonon 1.3, with our own scripts for the force constants", "known_error": "In our test of r²SCAN near 300 K on 44 crystals that are bonded in three dimensions, it lay typically 13% above single crystals' measured values and 50% above polycrystals', and one in ten was off by a factor of 2. None of those was a metal or a magnet, or held hydrogen."}, "notes": ["The conductivity is a mean over directions, for the perfect lattice as it is at 0 K, whether or not that survives to this temperature.", "The force constants were fitted to the forces in 70 randomly displaced supercells, with Born charges found by perturbation theory with PBEsol+U, on the crystal as relaxed in that, with a U of 5.4 eV on Yb.", "The forces are those of the ferromagnetic state that was calculated, at 0 K. Heat that the spins carry is left out, and so is their scattering of phonons. That scattering would lower the lattice's part, above all where the spins are disordered. In our test at 300 K, MnF₂, MnO and MnTe, and NiO and Fe₂O₃ with a U, came out at 0.7 to 1.4 times their measured conductivities, but Cr₂O₃ at 3.4 times.", "The strongest bonds set the cubic forces' share, which says little of a loosely held atom.", "The carriers' medians are weighted by the heat that each mode carries, and that of the free path needn't be the product of the other two. These medians follow whichever modes still carry the heat, so more scattering can raise them.", "Branches are counted from the lowest at each wavevector.", "The phonons' mesh has 315 wavevectors, and a listed mode's share of the heat is that of all its equivalent wavevectors together. The modes nearest Γ also stand for the longer waves that the mesh misses, so their shares, and those of the lowest frequencies, depend on the mesh.", "Tunnelling between branches is in the conductivity, and is left out of the shares of the heat and of the medians.", "An element's sites are numbered in the order in which the structure lists them.", "The heat capacity and the diffusivity too are the vibrations' alone.", "Wavevectors q are in the reciprocal axes of the conventional cell.", "The values leave out spin–orbit coupling.", "The remaining notes are on the crystal's structure and ground state.", "r²SCAN binds trivalent Yb too weakly, by about 0.6 eV for each Yb atom beyond its usual error, and divalent YbCl₂ by 0.4, in our tests against measurement. It also puts Yb's filled 4f levels too high, which narrows the gap of a compound of divalent Yb or closes it.", "Beside the open 4f shell of trivalent Ce, Eu or Yb, the gap in r²SCAN usually opens at the 4f levels, and was 4 to 8 times too narrow in our tests on five oxides.", "With spin–orbit coupling a gap in r²SCAN is usually too narrow, so it needn't be nearer the real one than the gap without.", "r²SCAN can choose the wrong magnetic order, or give one to a crystal that really has none."], "caution": "Some of these results are doubtful; see the notes after them.", "values": {"conductivity_W_per_m_K": 1.6, "conductivity_by_axis_W_per_m_K": {"a": 1.8, "b": 1.9, "c": 1.3}, "principal_conductivities_W_per_m_K": [1.1, 1.9, 1.9], "isotopically_pure_conductivity_W_per_m_K": 1.6, "conductivity_in_100_nm_grains_W_per_m_K": 1.3, "conductivity_by_axis_within_one_100_nm_grain_W_per_m_K": {"a": 1.4, "b": 1.5, "c": 0.97}, "frequency_below_which_heat_is_carried_in_100_nm_grains_cm-1": {"50%": 49, "90%": 189}, "percent_of_heat_by_the_lowest_three_branches_in_100_nm_grains": 57, "lattice_thermal_diffusivity_mm2_per_s": 0.85, "isochoric_heat_capacity_MJ_per_m3_K": 1.9, "heat_carriers": {"median_free_path_nm": 21, "median_speed_km_per_s": 2.1, "median_lifetime_ps": 7.5, "percent_of_heat_capacity_that_carries_half_the_heat": 0.56}, "frequency_below_which_heat_is_carried_cm-1": {"50%": 44, "90%": 141}, "percent_of_heat_by_frequency_cm-1": {"0 to 50": 61, "50 to 100": 23, "100 to 150": 7, "150 to 200": 2, "200 to 250": 1, "250 to 300": 3, "over 300": 3}, "percent_of_heat_by_branch": {"1": 21, "2": 24, "3": 21, "4": 5, "5": 5, "6": 1, "7 to 72": 22}, "modes_that_carry_the_most_heat": [{"branch": 3, "at": "q = (0, 1/9, 0)", "equivalent_wavevectors": 2, "frequency_cm-1": 38, "speed_km_per_s": 5.0, "lifetime_ps": 15, "percent_of_heat": 3.8}, {"branch": 3, "at": "q = (0, 0, 1/5)", "equivalent_wavevectors": 2, "frequency_cm-1": 24, "speed_km_per_s": 4.1, "lifetime_ps": 28, "percent_of_heat": 3.7}, {"branch": 3, "at": "q = (1/7, 0, 0)", "equivalent_wavevectors": 2, "frequency_cm-1": 41, "speed_km_per_s": 5.0, "lifetime_ps": 12, "percent_of_heat": 3.2}, {"branch": 1, "at": "q = (0, 0, 1/5)", "equivalent_wavevectors": 2, "frequency_cm-1": 13, "speed_km_per_s": 2.1, "lifetime_ps": 85, "percent_of_heat": 3.1}, {"branch": 2, "at": "q = (0, 1/9, 0)", "equivalent_wavevectors": 2, "frequency_cm-1": 22, "speed_km_per_s": 3.1, "lifetime_ps": 31, "percent_of_heat": 3.0}, {"branch": 2, "at": "q = (0, 1/9, 1/5)", "equivalent_wavevectors": 4, "frequency_cm-1": 24, "speed_km_per_s": 2.7, "lifetime_ps": 24, "percent_of_heat": 2.9}, {"branch": 1, "at": "q = (1/7, 0, 0)", "equivalent_wavevectors": 2, "frequency_cm-1": 16, "speed_km_per_s": 2.2, "lifetime_ps": 53, "percent_of_heat": 2.7}, {"branch": 2, "at": "q = (1/7, 0, 0)", "equivalent_wavevectors": 2, "frequency_cm-1": 19, "speed_km_per_s": 2.8, "lifetime_ps": 28, "percent_of_heat": 2.4}], "heat_capacity_weighted_anharmonic_linewidth_percent_of_frequency": 3.3, "cubic_forces_at_classical_thermal_displacements_percent_of_harmonic": 14, "four_phonon_percent_of_heat_carrying_phonons_scattering": 11, "tunnelling_percent_of_conductivity": 18}, "structure": {"cell": {"a": 6.399, "b": 5.275, "c": 11.246, "beta": 96.25}, "sites": [["Ba", "2e", 0.0915, 0.25, 0.2042], ["Ba", "2e", 0.3441, 0.25, 0.5767], ["Yb", "2e", 0.3477, 0.25, 0.9145], ["B", "2e", 0.6231, 0.25, 0.2715], ["B", "2e", 0.7885, 0.25, 0.9287], ["O", "2e", 0.4769, 0.25, 0.3522], ["O", "2e", 0.9938, 0.25, 0.91], ["O", "4f", 0.2917, 0.5263, 0.7657], ["O", "4f", 0.3276, 0.5297, 0.0653], ["Cl", "2e", 0.8517, 0.25, 0.5873]], "relaxed_in": "r²SCAN", "starting_structure": "a measured one from the Crystallography Open Database"}, "ground_state": {"method": "r²SCAN", "program": "dft", "energy_above_hull_meV_per_atom": 0, "magnetic_order": "ferromagnetic", "kind_of_order_is_decided_in_this_method": false}, "notes_on_the_results": {"notes": ["The direction of the lowest principal value lies 19° from the normal to a and b.", "The conductivity would be 12% higher without four-phonon scattering, and unchanged in the relaxation-time approximation.", "Our own correction for the longest sound waves, which phono3py's mesh samples poorly, gives 14% of the conductivity.", "The grains' walls are taken to scatter every phonon. The conductivity in grains includes 0.29 W/(m K) of tunnelling, which was calculated again with the walls' scattering added to the modes' widths. The values by axis within one grain include tunnelling.", "Tunnelling isn't calculated again for the mean values without four-phonon scattering and with one isotope of each element, but is held at 0.29 W/(m K).", "By the fitted force constants, the lowest optical mode at Γ is 51 cm⁻¹, moving the atoms mostly along a, with 54% of its kinetic energy on Ba (49% on Ba2), 23% on Yb and 15% on Cl; and the lowest mode of the waves that double the cell, at q = (0, 0, 1/2), is 29 cm⁻¹, moving the atoms mostly along a, with 48% of its kinetic energy on Yb, 27% on Ba (26% on Ba1) and 19% on O. Under 40 cm⁻¹ the fit can be off by tens of cm⁻¹, and can hide a weak instability. A mode can be low because its atoms are heavy, so these shares needn't show which atom is held most loosely.", "The fitted force constants give no imaginary phonon.", "Its harmonic spectrum, by frozen waves, isn't settled, since shifts of the atoms by about 0.003 Å changed the energy or the moments by more than harmonic forces allow. So its stability isn't known, and the same may have spoilt the numbers here.", "The remaining notes are on the crystal's structure and ground state.", "The magnetic order is undecided, since the lowest states are too close to rank with confidence.", "The gap depends on the order: in r²SCAN and on the same k-points, another state, with opposed spins and no net moment, has a gap that is 0.15 eV wider."]}, "run_times": {"this_property": ["Drawing of randomly displaced supercells: 2 s on 4 vCPUs (AMD EPYC).", "r²SCAN single point, 74 runs (spin-polarised): from 27 s (96 atoms, 4 k-points) to 2.5 min (120 atoms, 2×2×2 k-mesh) on 16 vCPUs, summing to 84 min.", "PBEsol+U single point, 4 runs (24 atoms, spin-polarised): from 41 s (18 k-points, light settings) to 2.2 min (24 k-points) on 4 vCPUs, summing to 5.4 min.", "PBEsol+U single point (24 atoms, 108 k-points, spin-polarised): 86 s on 16 vCPUs (AMD EPYC).", "PBEsol+U search for the lowest filling of the orbitals, 2 runs (24 atoms, 8 k-points, spin-polarised, light settings): 36 s to 2.1 min each on 4 vCPUs (AMD EPYC).", "PBEsol+U relaxation (24 atoms, 24 k-points, spin-polarised, 9 steps): 2.6 min on 16 vCPUs (AMD EPYC).", "PBEsol+U single point with band energies, 2 runs (24 atoms, 108 k-points, spin-polarised): 86 s (bands at 72 k-points) and 1.9 min (bands at 42 k-points) on 16 vCPUs (AMD EPYC).", "PBEsol+U DFPT permittivity and Born charges with their ground state (24 atoms, 50 k-points, spin-polarised): 7.7 min on 16 vCPUs (AMD EPYC).", "phono3py and FourPhonon, phonon Boltzmann transport with three-phonon scattering and randomly sampled four-phonon processes, after a fit of force constants to given forces (24 atoms, 315 three-phonon q-points): 14 min on 16 vCPUs (AMD EPYC).", "Together these used 31 vCPU-hours."]}}